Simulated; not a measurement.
{"formula": "Na2LiI3", "space_group": "Immm", "property": "effective masses", "method": {"name": "r²SCAN+rVV10 without spin–orbit coupling or phonons, as the bare bands' conductivity masses, averaged over each edge's carriers at 300 K", "program": "The DFT code and BoltzTraP2 26.3.1", "known_error": "In our tests against HSE06 with spin–orbit coupling, r²SCAN's mean masses were 8% off for the electrons of 12 semiconductors and 13% off for the holes of nine, which were mostly too light."}, "notes": ["A carrier's mass is the harmonic mean over directions.", "The distance to the next band is the least at one k-point, among the states within 0.1 eV of the edge.", "Spin–orbit coupling on its heavy atoms can change the masses markedly.", "The remaining notes are on the crystal's structure and ground state.", "The gap of a halide in r²SCAN+rVV10 is typically 25 to 35% too narrow, by our tests.", "With spin–orbit coupling a gap in r²SCAN+rVV10 is usually too narrow, so it needn't be nearer the real one than the gap without."], "values": {"electron_mass_mₑ": 0.29, "electron_masses_by_direction_mₑ": {"along b": 0.29, "along c": 0.29, "along a": 0.3}, "electron_density_of_states_mass_mₑ": 0.29, "effective_density_of_conduction_states_at_300_K_per_cm3": 3.9e+18, "conduction_bottom_at": "Γ", "distance_to_the_next_conduction_band_eV": 1.1, "hole_mass_mₑ": 1.5, "hole_masses_by_direction_mₑ": {"along a": 1.1, "along b": 1.6, "along c": 2.7}, "hole_density_of_states_mass_mₑ": 3.8, "effective_density_of_valence_states_at_300_K_per_cm3": 1.9e+20, "valence_top_at": "Γ", "distance_to_the_next_valence_band_eV": 0.0}, "structure": {"cell": {"a": 4.401, "b": 6.295, "c": 13.296}, "sites": [["Na", "4i", 0, 0, 0.3311], ["Li", "2a", 0, 0, 0], ["I", "2d", 0.5, 0, 0.5], ["I", "4j", 0.5, 0, 0.1569]], "relaxed_in": "r²SCAN+rVV10", "starting_structure": "a calculated one from the Alexandria database"}, "ground_state": {"method": "r²SCAN+rVV10", "program": "dft", "energy_above_hull_meV_per_atom": 10, "magnetic_order": "none"}, "run_times": {"this_property": ["r²SCAN+rVV10 single point with band energies (6 atoms, 48 k-points, bands at 65 k-points): 9 s on 4 vCPUs (Intel Xeon).", "r²SCAN+rVV10 single point with band energies, 5 runs (6 atoms, 48 k-points): from 4 s to 9 s (both of those: bands at 320 k-points) on 16 vCPUs, summing to 33 s.", "BoltzTraP2, band interpolation and Boltzmann transport (6 atoms, 5 bands, 709 irreducible k-points): 29 s on 4 vCPUs (AMD EPYC).", "Together these used 11 vCPU-minutes."]}}